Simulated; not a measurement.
{"material": "amorphous Sc₀.₈Si₀.₂O₁.₆ on Si", "family": "amorphous insulators on silicon, germanium and other cubic channels", "design": {"channel": "Si", "host": "Sc", "guest": "Si", "share": 0.2, "nitrogen": 0}, "what": "one cell of amorphous Sc₀.₈Si₀.₂O₁.₆", "formula": "Sc32O64Si8", "method": "Quenched from the melt with the learned potential PET-MAD, which also gave the vibrations, and relaxed with its cell in r²SCAN (our DFT code). The gap with vibrations is from one snapshot, so its difference from the gap at rest is noisy. A gap is at Γ. It passes over one filled level for every 20 anions, and up to as many empty ones that are spread over fewer than ten atoms. The number of empty levels that are passed over is 1 in r²SCAN, 0 in HSE06, and in dielectric-dependent PBE0 0 at rest and 0 in the snapshot. So those four gaps may not all end on the same level. With no empty level passed over in each, and the same filled ones, the gaps would be 4.45, 5.67, 6.56 and 6.30 eV. Our DFT code is version 0.2.0, and VASP is version 6.6.1, in our patched build r10. PET-MAD gives forces in two ways, as the gradient of its energy and by a quicker direct prediction, which needn't agree with it. This cell was quenched with the gradient, and the glasses in the method's own check against measurements with the direct forces. The optical permittivity is from r²SCAN in VASP.", "check_against_measurements": {"summary": "This method failed its check, against internal photoemission from one group on 12 channels and photoemission from seven groups on silicon. Between channels, a change in the insulator's conduction edge over the channel's valence edge was 0.68 eV off (root mean square), where 0.5 was allowed and predicting no change gives 0.70. A change of insulator was 0.69 eV off for electrons, against 0.64, and 0.87 for holes, against 0.92. Without silica, both were about twice as far off as predicting no change. Against internal photoemission, the conduction edges of insulators other than silica lay 0.5 eV too low on silicon, on average, and 0.5 eV too high on germanium. Barriers for holes were 0.7 eV too high on average, and Al₂O₃'s and HfO₂'s on silicon 0.9 to 2.3 eV too high. Nine of the alloy channels weren't compared, SiGe among them. The channel's gap, which the barrier for electrons subtracts, is unchecked, as are the density, the permittivity and the bonds.", "properties": {}}, "caveats": ["By our own rule, a cell is partly crystallised if its cations' strongest Bragg peak is over half a perfect crystal's. Glassy ones have 0.15 to 0.4 of it, and some lie between.", "The hybrid's gaps of these glasses can miss those of real films by about 2 eV either way. Silica's is 9.9 eV against a measured 8.9 (Afanas'ev and Stesmans, 2000)."], "quench_ps": 13.8, "partly_crystallised": false, "density_g_cm3": 3.532, "optical_permittivity_zz": 3.797, "gap_ev": {"r2scan": 4.515, "hse06": 5.668, "dielectric_dependent_pbe0": 6.562, "dielectric_dependent_pbe0_with_vibrations": 6.3}, "cations": {"Sc": {"anions_around": 6.219, "median_bond_angstrom": 2.131}, "Si": {"anions_around": 4.0, "median_bond_angstrom": 1.634}}, "largest_force_left_ev_angstrom": 0.049, "structure_from_learned_potential": {"lattice_angstrom": [[10.903, 0.0, 0.0], [0.0, 10.903, 0.0], [0.0, 0.0, 10.903]], "sites_fractional": [["Sc", 0.8892, 0.4308, 0.3566], ["O", 0.7048, 0.1096, 0.3766], ["O", 0.0742, 0.19, 0.9055], ["Sc", 0.9212, 0.1897, 0.6516], ["Si", 0.5651, 0.9526, 0.0843], ["O", 0.1349, 0.5813, 0.0536], ["O", 0.5647, 0.8132, 0.1486], ["Si", 0.037, 0.68, 0.6278], ["O", 0.6916, 0.9897, 0.0099], ["O", 0.2841, 0.8702, 0.1951], ["O", 0.0487, 0.1187, 0.5266], ["Si", 0.5922, 0.1772, 0.6915], ["O", 0.3534, 0.9582, 0.645], ["O", 0.1365, 0.9934, 0.7063], ["Sc", 0.7812, 0.436, 0.6748], ["Sc", 0.557, 0.3815, 0.918], ["Si", 0.1199, 0.4754, 0.1588], ["O", 0.7265, 0.7355, 0.4499], ["Sc", 0.1981, 0.5279, 0.4225], ["Sc", 0.5207, 0.8779, 0.6247], ["O", 0.7937, 0.543, 0.2564], ["Sc", 0.362, 0.286, 0.2124], ["Sc", 0.9673, 0.3419, 0.9221], ["O", 0.4863, 0.7022, 0.5601], ["O", 0.8874, 0.044, 0.7656], ["O", 0.261, 0.1643, 0.0947], ["O", 0.1519, 0.7702, 0.6068], ["Sc", 0.6474, 0.4269, 0.208], ["O", 0.7114, 0.8501, 0.6642], ["O", 0.273, 0.3565, 0.4118], ["O", 0.8785, 0.9735, 0.4707], ["O", 0.4495, 0.9288, 0.9936], ["Sc", 0.9243, 0.9088, 0.1248], ["Sc", 0.0356, 0.1752, 0.1181], ["O", 0.8887, 0.0753, 0.1976], ["Si", 0.2696, 0.0674, 0.701], ["O", 0.6283, 0.3099, 0.0706], ["O", 0.0657, 0.2122, 0.2982], ["Sc", 0.2691, 0.9757, 0.0405], ["Sc", 0.1912, 0.1878, 0.4257], ["O", 0.2629, 0.4411, 0.1846], ["Sc", 0.3058, 0.5234, 0.9709], ["Sc", 0.5105, 0.0904, 0.369], ["Sc", 0.4095, 0.7203, 0.2272], ["Si", 0.7766, 0.7414, 0.5908], ["O", 0.2987, 0.0846, 0.8467], ["Sc", 0.3938, 0.3357, 0.556], ["O", 0.3392, 0.1379, 0.3347], ["O", 0.9496, 0.362, 0.7298], ["Sc", 0.424, 0.5923, 0.6965], ["Sc", 0.7365, 0.1695, 0.1256], ["Sc", 0.7554, 0.9317, 0.8347], ["Sc", 0.5109, 0.724, 0.9463], ["O", 0.9252, 0.7695, 0.5877], ["O", 0.5466, 0.9306, 0.445], ["O", 0.2587, 0.6224, 0.801], ["O", 0.179, 0.4019, 0.876], ["O", 0.5546, 0.0618, 0.1843], ["O", 0.7254, 0.2477, 0.6623], ["O", 0.5302, 0.1905, 0.5499], ["O", 0.8788, 0.2755, 0.4874], ["O", 0.5472, 0.6031, 0.297], ["O", 0.2387, 0.6863, 0.3244], ["O", 0.0791, 0.006, 0.0621], ["O", 0.4447, 0.776, 0.7806], ["O", 0.7824, 0.3062, 0.268], ["O", 0.7491, 0.6121, 0.651], ["Sc", 0.6013, 0.5857, 0.4775], ["O", 0.2737, 0.1934, 0.6204], ["O", 0.6949, 0.7298, 0.8943], ["Si", 0.164, 0.8092, 0.2659], ["Si", 0.748, 0.596, 0.9421], ["O", 0.1146, 0.8997, 0.3722], ["O", 0.054, 0.7812, 0.1672], ["O", 0.1744, 0.8515, 0.9124], ["O", 0.5301, 0.3151, 0.3207], ["O", 0.5243, 0.4587, 0.5931], ["O", 0.6066, 0.0381, 0.7366], ["O", 0.8896, 0.6005, 0.9827], ["O", 0.6533, 0.5736, 0.0603], ["O", 0.2841, 0.4859, 0.605], ["O", 0.0593, 0.4998, 0.2948], ["Sc", 0.9125, 0.1328, 0.3755], ["Sc", 0.6839, 0.2774, 0.452], ["O", 0.0223, 0.6354, 0.7684], ["O", 0.3926, 0.3563, 0.0054], ["O", 0.7916, 0.8446, 0.2339], ["O", 0.0518, 0.5551, 0.5466], ["Sc", 0.0382, 0.7087, 0.9602], ["O", 0.8656, 0.2248, 0.0113], ["Sc", 0.1444, 0.4881, 0.7267], ["Sc", 0.7285, 0.9217, 0.389], ["Sc", 0.0398, 0.0042, 0.8735], ["Sc", 0.7025, 0.6897, 0.2156], ["O", 0.5129, 0.2665, 0.78], ["O", 0.3848, 0.6598, 0.066], ["O", 0.9178, 0.8666, 0.9391], ["O", 0.7309, 0.4695, 0.8565], ["Sc", 0.2607, 0.2428, 0.9298], ["O", 0.4785, 0.5451, 0.8696], ["O", 0.7417, 0.4542, 0.4788], ["Sc", 0.2614, 0.8127, 0.7581], ["Sc", 0.0446, 0.9311, 0.5356], ["O", 0.0435, 0.3666, 0.0935]]}, "structure_after_r2scan": {"lattice_angstrom": [[10.952, -0.061, -0.168], [-0.061, 11.022, -0.068], [-0.168, -0.068, 10.469]], "sites_fractional": [["Sc", 0.8935, 0.4093, 0.3609], ["O", 0.6903, 0.1045, 0.4227], ["O", 0.0544, 0.1811, 0.8395], ["Sc", 0.9378, 0.1876, 0.6834], ["Si", 0.5785, 0.9489, 0.0893], ["O", 0.1137, 0.545, 0.0241], ["O", 0.5776, 0.8111, 0.1558], ["Si", 0.0262, 0.6745, 0.6175], ["O", 0.696, 0.9974, 0.0089], ["O", 0.3016, 0.8787, 0.2013], ["O", 0.0299, 0.1109, 0.532], ["Si", 0.5807, 0.1804, 0.7147], ["O", 0.3497, 0.9606, 0.6343], ["O", 0.1354, 0.9772, 0.6961], ["Sc", 0.7984, 0.4394, 0.6705], ["Sc", 0.5745, 0.4069, 0.9214], ["Si", 0.1326, 0.4689, 0.1557], ["O", 0.7144, 0.736, 0.4267], ["Sc", 0.1952, 0.5319, 0.4098], ["Sc", 0.5109, 0.8718, 0.6159], ["O", 0.7963, 0.5182, 0.2493], ["Sc", 0.3505, 0.2996, 0.2213], ["Sc", 0.0229, 0.3346, 0.9226], ["O", 0.4775, 0.6973, 0.5457], ["O", 0.8847, 0.0278, 0.7559], ["O", 0.3245, 0.1613, 0.0859], ["O", 0.1423, 0.7604, 0.5907], ["Sc", 0.6426, 0.4161, 0.2211], ["O", 0.7019, 0.8518, 0.6481], ["O", 0.2538, 0.3522, 0.3975], ["O", 0.8683, 0.9565, 0.4451], ["O", 0.4605, 0.9285, 0.9945], ["Sc", 0.9434, 0.9068, 0.1405], ["Sc", 0.0253, 0.1771, 0.1465], ["O", 0.8821, 0.0715, 0.2075], ["Si", 0.2617, 0.0619, 0.6945], ["O", 0.6461, 0.3128, 0.0642], ["O", 0.0247, 0.2438, 0.3263], ["Sc", 0.2838, 0.9848, 0.039], ["Sc", 0.1717, 0.1862, 0.4317], ["O", 0.274, 0.4866, 0.205], ["Sc", 0.3123, 0.5283, 0.973], ["Sc", 0.4943, 0.0865, 0.3777], ["Sc", 0.4208, 0.721, 0.2394], ["Si", 0.7685, 0.745, 0.5737], ["O", 0.2898, 0.0778, 0.8474], ["Sc", 0.3851, 0.3324, 0.5388], ["O", 0.3228, 0.1412, 0.3435], ["O", 0.9647, 0.3844, 0.7456], ["Sc", 0.411, 0.5928, 0.686], ["Sc", 0.7468, 0.1716, 0.1127], ["Sc", 0.7518, 0.93, 0.83], ["Sc", 0.5084, 0.7299, 0.945], ["O", 0.9171, 0.7665, 0.5761], ["O", 0.5277, 0.9197, 0.429], ["O", 0.2511, 0.6215, 0.7989], ["O", 0.214, 0.3808, 0.8596], ["O", 0.584, 0.0475, 0.2061], ["O", 0.7042, 0.2664, 0.6955], ["O", 0.5129, 0.1913, 0.569], ["O", 0.8661, 0.2827, 0.5253], ["O", 0.5522, 0.5882, 0.2882], ["O", 0.2458, 0.7004, 0.3355], ["O", 0.0932, 0.0283, 0.0674], ["O", 0.4343, 0.7757, 0.7727], ["O", 0.7687, 0.2826, 0.2851], ["O", 0.7431, 0.6152, 0.6335], ["Sc", 0.5987, 0.5785, 0.4781], ["O", 0.2606, 0.1905, 0.6175], ["O", 0.6894, 0.7427, 0.8855], ["Si", 0.1808, 0.8181, 0.2651], ["Si", 0.7457, 0.6137, 0.9382], ["O", 0.1111, 0.9147, 0.3552], ["O", 0.0783, 0.7763, 0.1546], ["O", 0.173, 0.8516, 0.9121], ["O", 0.5131, 0.3107, 0.3363], ["O", 0.511, 0.455, 0.5904], ["O", 0.6049, 0.0412, 0.7482], ["O", 0.8761, 0.6343, 0.0068], ["O", 0.6436, 0.5788, 0.0476], ["O", 0.2734, 0.4853, 0.5916], ["O", 0.0516, 0.4947, 0.2795], ["Sc", 0.8812, 0.1343, 0.3971], ["Sc", 0.6692, 0.2757, 0.4772], ["O", 0.0157, 0.6386, 0.7656], ["O", 0.4141, 0.3814, 0.0339], ["O", 0.8059, 0.8316, 0.2206], ["O", 0.0363, 0.5478, 0.5358], ["Sc", 0.0367, 0.7105, 0.962], ["O", 0.8969, 0.2451, 0.029], ["Sc", 0.1422, 0.4866, 0.7237], ["Sc", 0.7079, 0.9229, 0.3597], ["Sc", 0.0434, 0.9974, 0.8719], ["Sc", 0.7199, 0.6755, 0.2136], ["O", 0.4955, 0.258, 0.8143], ["O", 0.3802, 0.6746, 0.0647], ["O", 0.9243, 0.8726, 0.9476], ["O", 0.734, 0.4909, 0.8472], ["Sc", 0.3326, 0.2468, 0.9198], ["O", 0.4715, 0.5498, 0.8635], ["O", 0.732, 0.4483, 0.4711], ["Sc", 0.2516, 0.8118, 0.7502], ["Sc", 0.0301, 0.9243, 0.5241], ["O", 0.1256, 0.3283, 0.1024]]}, "run_times": ["r²SCAN and HSE06 on the channel's crystal in our DFT code (8 atoms): 26 s on 16 vCPUs (Intel Xeon).", "melt and quench of the insulator on the channel with PET-MAD, 10 runs (221 atoms): 1,011 to 1,446 s each on 16 vCPUs (AMD EPYC).", "r²SCAN relaxation of the stack in our DFT code, 10 runs (221 atoms): 116 to 209 s each on 16 vCPUs (Intel Xeon).", "melt, quench and vibrations of the glass with PET-MAD, on its energy's gradient, 6 runs (104 atoms): 3,682 to 3,884 s each on 4 vCPUs (AMD EPYC).", "r²SCAN relaxation of the glass in our DFT code, 6 runs (104 atoms): 75 to 709 s each on 16 vCPUs (AMD EPYC, Intel Xeon).", "levels of the glass in our DFT code, once with HSE06 and twice with dielectric-dependent PBE0, 6 runs (104 atoms): 273 to 577 s each on 16 vCPUs (AMD EPYC, Intel Xeon)."]}